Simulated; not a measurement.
{"formula": "Mg2SiO4", "space_group": "Pnma", "property": "large polarons", "method": {"name": "r²SCAN, by Fröhlich's model and Feynman's solution of it, from the band masses, the Born charges and the vibrations at Γ", "program": "our DFT code", "known_error": "In our tests on six simple semiconductors and halides, the electrons' coupling lay within 20% of the value that follows from measurements in five (listed by Devreese, arXiv:cond-mat/0004497) and was half of it in CuCl (whose measured phonon we took from memory), and holes, edges of d or f bands and compounds of Pb, Bi or Po weren't tested."}, "notes": ["Masses are in electron masses, at the polar phonons' energy from each band edge, and α is the Fröhlich coupling. The model leaves out short-range forces, which can trap a carrier whatever its α.", "The remaining notes are on the crystal's structure and ground state.", "The gap in r²SCAN is typically 20 to 30% too narrow, by our tests."], "caution": "Some of these results are doubtful; see the notes after them.", "structure": {"cell": {"a": 10.183, "b": 5.974, "c": 4.752}, "sites": [["Mg", "4a", 0, 0, 0], ["Mg", "4c", 0.2233, 0.25, 0.4911], ["Si", "4c", 0.4062, 0.25, 0.9259], ["O", "4c", 0.0535, 0.25, 0.722], ["O", "4c", 0.4084, 0.25, 0.266], ["O", "8d", 0.163, 0.5326, 0.2765]], "relaxed_in": "r²SCAN", "starting_structure": "a measured one from the Crystallography Open Database"}, "values": {"electron_frohlich_coupling": 1.86, "electron_polaron_binding_meV": 163, "electron_polaron_mass_m_e": 0.61, "hole_frohlich_coupling": 4.47, "hole_polaron_binding_meV": 409, "hole_polaron_mass_m_e": 8.7, "mean_longitudinal_polar_phonon_meV": 85}, "ground_state": {"method": "r²SCAN", "program": "our DFT code", "energy_above_hull_meV_per_atom": 0, "magnetic_order": "none"}, "notes_on_the_results": {"notes": ["ε∞ is 2.72 and ε₀ is 6.88, and 1/ε∞ − 1/ε₀, as a mean over directions, is 0.222. The longitudinal polar modes that screen most lie between 57 and 130 meV.", "Electrons, at Γ: the conductivity mass is 0.43, and α uses ⟨√m⟩² = 0.43. Summed over the polar modes, α is 1.86, and with a mean phonon of 85 meV the length √(ħ/2mω) is 10.2 Å. The polaron is bound by 163 meV, and its mass is 0.61.", "Holes, at Γ: the conductivity mass is 2.3, and α uses ⟨√m⟩² = 2.5. Summed over the polar modes, α is 4.47, and with a mean phonon of 86 meV the length √(ħ/2mω) is 4.2 Å. The polaron is bound by 409 meV, and its mass is 8.7. With the band's anisotropy, the coupling is taken to add to the polaron's mass as α = 4.92 would in a round band. By direction and band, the masses run from about 1.6 to 5.6 or more, so one mass stands for them only roughly. So heavy a carrier, with so short a length, may really be a small polaron, which this model doesn't describe.", "The remaining notes are on the crystal's structure and ground state.", "Only estimates put some other structures of this formula higher, so one may still be lower. They rest partly on a stored DFT result in ABINIT's r²SCAN, shifted by a fit to the scale of our DFT code's r²SCAN, and partly on structures that a learned potential relaxed, and DFT didn't."]}, "run_times": {"this_property": ["Our DFT code, r²SCAN DFPT Γ-point phonons, permittivity and Born charges with their ground state (28 atoms, 36 k-points): 69 s on one H100 GPU.", "Our DFT code, r²SCAN single point with band energies (28 atoms, 36 k-points, bands at 56 k-points): 11 s on 16 vCPUs (Intel Xeon).", "Together these used 2.9 vCPU-minutes and 69 s of an H100."]}}